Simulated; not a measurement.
{"case": "Fe as an interstitial at the interface of SiO₂ on Si(001), rough model", "method": "The results below are calculated by density functional theory, and not measured. Each follows the name of its functional. The learned potential PET-MAD relaxed 229 starting structures. From its lowest, the roomiest holes and displacements of the best, r²SCAN in our DFT code (PAW, 500 eV, Gaussian smearing of 0.1 eV) relaxed 35 to 0.02 eV/Å on a shifted 3×3 k-mesh, and gave the listed sites' values on 6×6. The slab has a dipole correction. Its two ends are held, at the distance that PET-MAD's relaxation or else the clean cell gave, unless r²SCAN's stress across it was over 0.3 GPa and so reset that. HSE06, also in our DFT code, ran on the whole cell at r²SCAN's structures. Its value is its difference from r²SCAN on 3×3, added to r²SCAN's. Taking that on 2×2 instead moves the energies and shifts that are given by up to 0.01 eV. For the lower density, only each region's lowest site, and any undistorted rival of a distorted one, were relaxed again by r²SCAN in a wider cell, with spin where they had it and values on 3×3. The meshes leave a change of under about 0.03 eV between the densities unresolved. A site has spin only where a moment is given, but HSE06 also allows it on the others that have no wide gap. Nothing has spin–orbit coupling.", "check_against_measurements": "This method failed its check against measurements: at Si/SiO₂, r²SCAN missed six segregation energies from silicon's interior by 0.46 eV (root mean square), binding all five donors and acceptors 0.4 to 0.5 eV too weakly, and HSE06 did no better. Four energies that involve the oxide's interior put the dopant 2.5 to 4.6 eV too high there, and five potential steps missed measured changes in the band offset, mostly at unknown densities of dopant, by 1.06 eV, against 0.64 eV for guessing no change. No measurement tested the offsets themselves, which site is lowest, or any interface but SiO₂ on Si and on SiC.", "numerical_checks": "In 13 cases at insulators, r²SCAN single points in VASP came within 0.06 eV of our DFT code's for one segregation energy each and any shift, and a finer k-mesh moved those by up to 0.03 eV. A longer search found one lower site for that energy, of N by 0.18 eV, and a form of Se in Si that only a dense sheet can take.", "limits": "This is one ordered interface at 0 K, with one dopant atom in each cell. It has no steps, dislocations, vacancies, clusters or second phases, which can dominate a real sample, and nothing tests whether so much of the dopant would dissolve.", "interface": "Calculated figures here are r²SCAN's, unless another method is named. The slab has 30 Å of Si(001), at r²SCAN's lattice constant (a = 5.444 Å), under 14 Å of SiO₂. The oxide is one small network of SiO₄ tetrahedra, of about 2.2 g/cm³ on average, which stands in for the glass but repeats with the cell. The middle of its widest cage is about 3.2 Å from the nearest atom. No bond dangles, and hydrogen closes both outer faces. The cell has five Si atoms that bond both to O and to the semiconductor, with which they are counted. They lie over 3.6 Å of height, and of them one has one O neighbour, one has two O neighbours and three have three O neighbours. Three O atoms each bridge two of them. It is from 256 networks that were annealed by switching bonds under a model of springs. Of the denser ones with this bonding, the learned potential PET-MAD picked and annealed four of low energy, and r²SCAN's energies chose among those. It is metastable, as PET-MAD puts a network with another bonding at least 1 eV a cell lower. A real interface has many local structures, and this is only one. It was relaxed in r²SCAN with its top free, and its outer atoms at both ends are held from then on. Two dozen coolings of 3 ps with PET-MAD, which began at 700 to 1900 K, all returned to it.", "definitions": "The segregation energy is that of the cell with Fe on the lowest site found at the interface, less that with it on the lowest found in one side's interior, both as an interstitial. It is negative where the dopant prefers the interface, which reaches from about 3.1 Å under the boundary to 3.4 Å over it. The boundary is the height at which Si, below, meets SiO₂. The energies in sites count from that lowest site at the interface. Every cell is neutral and has one dopant, so in an interior too the dopants form a sheet. Its carriers can pass to the other side, 1 to 2 nm away, so that reference isn't a bulk crystal's at a set Fermi level. The shift, or potential step, is the rise that the dopant gives to the bands of SiO₂ against those of Si, from the electrostatic potential at each side's deep atoms. Fe was also tried in place of O or Si, with DFT only where the potential put that near the lowest. Sites that replace different atoms are compared at the chemical potentials that the crystals Si and SiO₂ set, which is the oxygen-poor limit, with silica or germania in the quartz form.", "warnings": ["Some of these results are doubtful; see the notes after them."], "dopant_density_in_1e14_per_cm2": 1.69, "segregation_energy_eV": {"from the interior of Si": {"r2SCAN": 0.05, "HSE06": 0.13}, "from the interior of SiO₂": {"r2SCAN": null, "HSE06": null}}, "potential_step_eV": {"r2SCAN": -0.08, "HSE06": -0.08}, "lowest_site_at_the_interface": {"relaxed_in": "r2SCAN", "place": "the interface", "sort": "as an interstitial", "height_over_the_boundary_A": -2.6, "neighbours": "8 Si at 2.23 to 2.77 Å", "moment_muB": {"r2SCAN": 2.0}}, "partition_energy_eV": {"inside SiO₂ less inside Si": {"r2SCAN": null, "HSE06": null}}, "at_a_lower_density_in_r2SCAN": {"dopant_density_in_1e14_per_cm2": 0.84, "segregation_energy_eV": {"from the interior of Si": 0.09, "from the interior of SiO₂": null}, "potential_step_eV": -0.03, "neighbours_at_the_interface": "7 Si at 2.23 to 2.59 Å"}, "sites": [{"relaxed_in": "r2SCAN", "place": "the interior of Si", "sort": "as an interstitial", "height_over_the_boundary_A": -14.7, "neighbours": "10 Si at 2.38 to 2.74 Å", "moment_muB": {"r2SCAN": 2.0}, "counts_as_the_interface": false, "energy_eV": {"r2SCAN": -0.05}}, {"relaxed_in": "r2SCAN", "place": "the interior of Si", "sort": "as an interstitial", "height_over_the_boundary_A": -13.3, "neighbours": "10 Si at 2.38 to 2.74 Å", "moment_muB": {"r2SCAN": 2.0}, "counts_as_the_interface": false, "energy_eV": {"r2SCAN": -0.05, "HSE06": -0.13}}, {"relaxed_in": "r2SCAN", "place": "the interface", "sort": "as an interstitial", "height_over_the_boundary_A": -3.8, "neighbours": "8 Si at 2.34 to 2.72 Å", "moment_muB": {"r2SCAN": 2.0}, "counts_as_the_interface": true, "energy_eV": {"r2SCAN": 0.34}, "potential_step_eV": {"r2SCAN": -0.11}}, {"relaxed_in": "r2SCAN", "place": "the interface", "sort": "as an interstitial", "height_over_the_boundary_A": -3.2, "neighbours": "6 Si at 2.18 to 2.45 Å", "moment_muB": {"r2SCAN": 2.0}, "counts_as_the_interface": true, "energy_eV": {"r2SCAN": 0.37}, "potential_step_eV": {"r2SCAN": -0.04}}, {"relaxed_in": "r2SCAN", "place": "the interface", "sort": "as an interstitial", "height_over_the_boundary_A": -2.6, "neighbours": "8 Si at 2.23 to 2.77 Å", "moment_muB": {"r2SCAN": 2.0}, "counts_as_the_interface": true, "energy_eV": {"r2SCAN": 0.0, "HSE06": 0.0}, "potential_step_eV": {"r2SCAN": -0.08, "HSE06": -0.08}}, {"relaxed_in": "r2SCAN", "place": "the interface", "sort": "as an interstitial", "height_over_the_boundary_A": -2.6, "neighbours": "9 Si at 2.21 to 2.66 Å", "moment_muB": {"r2SCAN": 2.0}, "counts_as_the_interface": true, "energy_eV": {"r2SCAN": 0.05, "HSE06": 0.15}, "potential_step_eV": {"r2SCAN": 0.08, "HSE06": 0.1}}, {"relaxed_in": "r2SCAN", "place": "the interior of SiO₂", "sort": "as an interstitial", "height_over_the_boundary_A": 5.8, "neighbours": "1 O at 2.18 Å", "moment_muB": {"r2SCAN": 4.2}, "counts_as_the_interface": false, "energy_eV": {"r2SCAN": 2.74, "HSE06": 1.94}, "raises_the_upper_ends_levels_against_the_lowers_by_eV": {"r2SCAN": -0.5}}, {"relaxed_in": "r2SCAN", "place": "the interior of SiO₂", "sort": "as an interstitial", "height_over_the_boundary_A": 6.8, "neighbours": "2 O at 2.33 to 2.61 Å", "moment_muB": {"r2SCAN": 4.1}, "counts_as_the_interface": false, "energy_eV": {"r2SCAN": 2.82}, "raises_the_upper_ends_levels_against_the_lowers_by_eV": {"r2SCAN": -1.02}}, {"relaxed_in": "r2SCAN", "place": "the interior of SiO₂", "sort": "in place of O", "height_over_the_boundary_A": 7.4, "neighbours": "2 O at 2.09 to 2.24 Å and 2 Si at 2.20 to 2.21 Å", "replaces_atom": 131, "moved_off_that_site_A": 1.4, "moment_muB": {"r2SCAN": 2.0}, "counts_as_the_interface": false, "energy_eV": {"r2SCAN": 2.75}, "raises_the_upper_ends_levels_against_the_lowers_by_eV": {"r2SCAN": -0.11}}], "change_in_an_electrons_potential_energy": {"about": "In r²SCAN, with the dopant on that lowest site: the median over the other atoms in slices of 4 Å, against the deep atoms of Si.", "height_over_the_boundary_A": [-29, -26, -21, -17, -14, -11, -6, -2, 2, 6, 10, 13], "eV": [0.0, 0.0, 0.0, 0.0, 0.0, 0.0, -0.02, -0.09, -0.08, -0.08, -0.08, -0.08]}, "why_null": ["For r²SCAN's segregation energy from SiO₂, HSE06's segregation energy from SiO₂, r²SCAN's partition energy, HSE06's partition energy and the lower density's energy from SiO₂: such values for the interior of SiO₂ missed measurements by 2.5 eV or more, so the calculated energies in the oxide are given only in sites."], "structures": {"about": "Cartesian positions in Å, both relaxed in r²SCAN. The doped one has the lowest site at the interface, and began from PET-MAD's relaxed structure. Atoms count from 1.", "cell": [[7.6995, 0.0, 0.0], [0.0, 7.6995, 0.0], [0.0, 0.0, 58.3176]], "boundary_z": 37.05, "held_atoms": [81, 82, 83, 84, 85, 86, 87, 88, 89, 90, 91, 92, 93, 94, 95, 96, 109, 110, 112, 116, 117, 118, 119, 129, 134, 142, 144, 146, 157], "clean": ["Si 6.149 6.860 42.701", "Si 4.092 1.132 38.135", "Si 6.162 5.163 36.612", "Si 3.334 7.325 49.891", "Si 5.597 1.991 34.563", "Si 5.263 5.739 34.473", "Si 1.833 2.012 34.747", "Si 2.822 5.720 34.547", "Si 5.727 3.859 33.147", "Si 5.732 0.011 33.292", "Si 1.974 0.002 33.460", "Si 2.034 3.858 33.271", "Si 3.842 3.799 31.778", "Si 3.814 0.033 31.926", "Si 0.045 7.668 32.045", "Si 0.057 3.883 31.957", "Si 3.849 1.878 30.475", "Si 3.818 5.799 30.550", "Si 0.047 1.904 30.647", "Si 0.009 5.797 30.594", "Si 5.833 1.898 29.226", "Si 5.777 5.790 29.229", "Si 1.901 1.903 29.181", "Si 1.905 5.791 29.191", "Si 5.793 3.845 27.881", "Si 5.802 7.693 27.841", "Si 1.910 7.694 27.813", "Si 1.913 3.849 27.850", "Si 3.860 3.843 26.513", "Si 3.862 7.701 26.491", "Si 7.698 7.688 26.452", "Si 7.695 3.851 26.484", "Si 3.856 1.927 25.133", "Si 3.861 5.767 25.140", "Si 7.697 1.928 25.117", "Si 0.000 5.762 25.106", "Si 5.773 1.926 23.759", "Si 5.772 5.767 23.757", "Si 1.931 1.926 23.768", "Si 1.938 5.767 23.767", "Si 5.773 3.846 22.394", "Si 5.774 7.697 22.403", "Si 1.931 7.697 22.409", "Si 1.933 3.846 22.400", "Si 3.851 3.846 21.033", "Si 3.851 7.698 21.040", "Si 0.004 7.697 21.047", "Si 0.004 3.848 21.042", "Si 3.851 1.921 19.675", "Si 3.851 5.774 19.677", "Si 0.004 1.921 19.682", "Si 0.003 5.774 19.682", "Si 5.779 1.922 18.319", "Si 5.778 5.774 18.319", "Si 1.925 1.922 18.317", "Si 1.926 5.774 18.317", "Si 5.777 3.848 16.959", "Si 5.777 7.698 16.956", "Si 1.925 7.698 16.955", "Si 1.926 3.848 16.957", "Si 3.852 3.848 15.597", "Si 3.852 7.698 15.596", "Si 0.001 7.698 15.594", "Si 0.001 3.849 15.596", "Si 3.851 1.924 14.235", "Si 3.851 5.773 14.235", "Si 0.001 1.924 14.234", "Si 0.001 5.773 14.234", "Si 5.775 1.924 12.873", "Si 5.775 5.774 12.873", "Si 1.926 1.924 12.874", "Si 1.926 5.774 12.874", "Si 5.775 3.849 11.513", "Si 5.775 7.699 11.513", "Si 1.926 7.699 11.514", "Si 1.926 3.849 11.513", "Si 3.850 3.850 10.153", "Si 3.850 7.699 10.154", "Si 0.001 7.699 10.154", "Si 0.001 3.850 10.154", "Si 3.850 1.925 8.796", "Si 3.850 5.775 8.796", "Si 0.000 1.925 8.796", "Si 0.000 5.775 8.796", "Si 5.775 1.925 7.435", "Si 5.775 5.775 7.435", "Si 1.925 1.925 7.435", "Si 1.925 5.775 7.435", "H 5.775 0.771 6.500", "H 5.775 3.079 6.500", "H 5.775 6.929 6.500", "H 5.775 4.621 6.500", "H 1.925 3.079 6.500", "H 1.925 0.771 6.500", "H 1.925 4.621 6.500", "H 1.925 6.929 6.500", "Si 3.766 2.216 36.058", "Si 3.340 4.302 37.061", "Si 6.926 4.213 41.333", "Si 2.335 1.243 44.750", "Si 1.816 4.407 39.755", "Si 4.218 2.984 40.707", "Si 0.053 5.374 47.595", "Si 1.812 7.519 39.680", "Si 6.989 0.030 38.036", "Si 2.625 6.839 46.898", "Si 3.586 0.515 42.098", "Si 5.014 2.665 45.498", "Si 6.096 1.092 50.605", "Si 7.392 6.054 50.669", "Si 7.270 1.867 43.464", "Si 4.729 4.573 50.382", "Si 6.166 2.924 48.227", "Si 7.448 2.336 35.909", "Si 5.402 5.816 45.627", "H 2.227 0.059 50.742", "H 6.005 2.037 51.720", "H 0.841 5.575 51.435", "H 4.128 3.578 51.271", "O 7.110 0.464 42.672", "O 7.122 6.288 37.299", "O 4.747 7.099 41.891", "O 7.127 3.837 36.520", "O 4.017 6.370 46.234", "O 2.539 5.413 36.153", "O 2.925 7.490 48.341", "O 0.271 4.074 40.093", "O 3.469 2.308 45.194", "O 4.629 0.529 50.229", "O 2.953 0.335 43.561", "O 5.772 6.526 44.234", "O 4.810 4.898 37.526", "O 4.326 2.253 39.278", "O 7.079 7.593 51.063", "O 5.421 4.039 40.789", "O 7.002 5.681 42.003", "O 5.220 4.247 45.345", "O 2.773 3.683 40.831", "O 2.720 0.317 38.433", "O 5.402 0.180 38.307", "O 1.549 5.625 47.022", "O 6.104 5.133 51.039", "O 5.092 3.919 48.937", "O 7.682 6.012 49.077", "O 2.368 0.521 41.026", "O 3.662 5.763 50.172", "O 6.621 6.068 46.665", "O 4.331 1.952 41.946", "O 5.408 2.199 47.000", "O 0.238 0.073 39.360", "O 1.955 0.280 45.980", "O 6.022 1.935 44.482", "O 7.434 3.784 47.684", "O 2.292 3.975 38.267", "O 0.981 1.962 44.255", "O 2.066 5.969 39.906", "O 6.701 1.834 49.291", "O 7.509 1.254 37.124", "O 7.266 3.097 42.432"], "doped": ["Si 6.166 6.822 42.693", "Si 4.114 1.085 38.111", "Si 6.173 5.098 36.626", "Si 3.335 7.325 49.888", "Si 5.610 2.018 34.485", "Si 5.316 5.800 34.520", "Si 1.789 2.085 34.642", "Si 2.826 5.784 34.589", "Si 5.673 3.937 33.123", "Si 5.734 0.020 33.190", "Si 1.837 0.133 33.291", "Si 2.016 3.982 33.236", "Si 3.808 3.868 31.731", "Si 3.775 0.084 31.834", "Si -0.023 7.724 31.883", "Si 0.016 3.957 31.927", "Si 3.833 1.948 30.420", "Si 3.794 5.849 30.480", "Si 0.016 2.002 30.562", "Si -0.023 5.822 30.491", "Si 5.801 1.974 29.144", "Si 5.741 5.837 29.140", "Si 1.888 1.968 29.114", "Si 1.888 5.834 29.109", "Si 5.766 3.902 27.781", "Si 5.778 7.754 27.770", "Si 1.889 7.751 27.747", "Si 1.894 3.899 27.761", "Si 3.836 3.890 26.417", "Si 3.839 7.752 26.416", "Si 7.678 7.740 26.380", "Si 7.676 3.900 26.396", "Si 3.836 1.970 25.045", "Si 3.840 5.818 25.055", "Si 7.678 1.972 25.034", "Si -0.017 5.815 25.026", "Si 5.755 1.965 23.673", "Si 5.755 5.811 23.675", "Si 1.911 1.965 23.680", "Si 1.919 5.812 23.681", "Si 5.758 3.886 22.311", "Si 5.759 7.736 22.314", "Si 1.915 7.736 22.319", "Si 1.916 3.887 22.316", "Si 3.837 3.880 20.948", "Si 3.836 7.731 20.951", "Si -0.011 7.729 20.956", "Si -0.011 3.882 20.955", "Si 3.839 1.953 19.587", "Si 3.839 5.804 19.588", "Si -0.009 1.954 19.593", "Si -0.010 5.804 19.591", "Si 5.767 1.948 18.228", "Si 5.766 5.799 18.228", "Si 1.914 1.948 18.227", "Si 1.914 5.798 18.226", "Si 5.768 3.872 16.866", "Si 5.768 7.721 16.865", "Si 1.916 7.721 16.864", "Si 1.916 3.872 16.865", "Si 3.843 3.866 15.503", "Si 3.843 7.716 15.503", "Si -0.007 7.716 15.501", "Si -0.007 3.866 15.502", "Si 3.845 1.940 14.140", "Si 3.845 5.789 14.141", "Si -0.005 1.940 14.140", "Si -0.005 5.789 14.139", "Si 5.770 1.935 12.778", "Si 5.770 5.784 12.778", "Si 1.920 1.935 12.778", "Si 1.921 5.784 12.778", "Si 5.772 3.858 11.416", "Si 5.772 7.708 11.416", "Si 1.922 7.708 11.416", "Si 1.922 3.858 11.416", "Si 3.847 3.852 10.055", "Si 3.847 7.701 10.055", "Si -0.002 7.701 10.055", "Si -0.002 3.852 10.055", "Si 3.850 1.925 8.696", "Si 3.850 5.775 8.696", "Si 0.000 1.925 8.696", "Si 0.000 5.775 8.696", "Si 5.775 1.925 7.334", "Si 5.775 5.775 7.334", "Si 1.925 1.925 7.334", "Si 1.925 5.775 7.334", "H 5.775 0.771 6.400", "H 5.775 3.079 6.400", "H 5.775 6.929 6.400", "H 5.775 4.621 6.400", "H 1.925 3.079 6.400", "H 1.925 0.771 6.400", "H 1.925 4.621 6.400", "H 1.925 6.929 6.400", "Si 3.782 2.117 35.998", "Si 3.324 4.195 37.030", "Si 6.936 4.174 41.322", "Si 2.353 1.216 44.734", "Si 1.818 4.342 39.715", "Si 4.232 2.946 40.676", "Si 0.060 5.368 47.598", "Si 1.827 7.472 39.644", "Si 7.004 -0.030 38.022", "Si 2.639 6.822 46.896", "Si 3.602 0.469 42.078", "Si 5.027 2.642 45.493", "Si 6.096 1.092 50.605", "Si 7.392 6.054 50.669", "Si 7.282 1.833 43.460", "Si 4.729 4.573 50.382", "Si 6.166 2.921 48.227", "Si 7.443 2.284 35.877", "Si 5.414 5.793 45.622", "H 2.227 0.059 50.742", "H 6.005 2.037 51.720", "H 0.841 5.575 51.435", "H 4.128 3.578 51.271", "O 7.123 0.429 42.669", "O 7.126 6.185 37.380", "O 4.766 7.055 41.881", "O 7.122 3.763 36.534", "O 4.029 6.344 46.234", "O 2.501 5.285 36.138", "O 2.935 7.485 48.336", "O 0.279 4.017 40.085", "O 3.485 2.283 45.179", "O 4.629 0.529 50.229", "O 2.969 0.308 43.545", "O 5.783 6.495 44.226", "O 4.791 4.798 37.489", "O 4.347 2.217 39.245", "O 7.079 7.593 51.063", "O 5.433 4.002 40.772", "O 7.018 5.644 41.990", "O 5.236 4.224 45.339", "O 2.789 3.651 40.801", "O 2.736 0.287 38.406", "O 5.421 0.138 38.300", "O 1.558 5.612 47.029", "O 6.104 5.133 51.039", "O 5.091 3.918 48.937", "O 7.682 6.012 49.077", "O 2.386 0.437 41.006", "O 3.662 5.763 50.172", "O 6.633 6.057 46.659", "O 4.338 1.907 41.910", "O 5.412 2.189 47.002", "O 0.259 0.073 39.338", "O 1.972 0.256 45.966", "O 6.039 1.904 44.485", "O 7.437 3.779 47.687", "O 2.286 3.852 38.242", "O 0.997 1.933 44.242", "O 2.058 5.910 39.805", "O 6.701 1.834 49.291", "O 7.510 1.137 37.029", "O 7.267 3.062 42.428", "Fe 3.762 7.859 34.409"]}, "notes_on_the_results": {"warnings": ["In r²SCAN a site at the interface is only 0.05 eV over the interface's lowest and gives a shift of +0.08 eV, so the shift hangs on which is taken."]}, "run_times": ["r²SCAN relaxation in our DFT code, 44 runs (159 to 318 atoms): 99 to 2,338 s each on 16 vCPUs (AMD EPYC).", "search of the dopant's sites with the learned potential PET-MAD (159 atoms): 483 s on 16 vCPUs (Intel Xeon).", "r²SCAN single point in our DFT code, 14 runs (2 to 318 atoms): 4 to 414 s each on 16 vCPUs (AMD EPYC).", "r²SCAN single point in our DFT code, 12 runs (159 to 319 atoms): 285 to 971 s each on 32 vCPUs (AMD EPYC).", "HSE06 single point in our DFT code, 5 runs (159 to 160 atoms): 96 to 336 s each on 16 vCPUs (AMD EPYC).", "HSE06 single point in our DFT code, 4 runs (160 atoms): 363 to 656 s each on 32 vCPUs (AMD EPYC).", "run in our DFT code that needed a larger machine (160 atoms): 774 s on 32 vCPUs (AMD EPYC).", "run in our DFT code that needed a larger machine (160 atoms): 921 s on 60 vCPUs (Intel Xeon).", "HSE06 single point in our DFT code (160 atoms): 1,565 s on 60 vCPUs (Intel Xeon).", "run in our DFT code that needed a larger machine (160 atoms): 453 s on 16 vCPUs (AMD EPYC).", "r²SCAN relaxation in our DFT code, 3 runs (319 atoms): 198 to 742 s each on 32 vCPUs (AMD EPYC).", "r²SCAN band edges of a bulk crystal in our DFT code, 2 runs (2 atoms): 4 to 5 s each on 16 vCPUs (AMD EPYC).", "HSE06 band edges of a bulk crystal in our DFT code (2 atoms): 6 s on 16 vCPUs (AMD EPYC)."]}